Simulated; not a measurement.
{"formula": "Ag2SnGeS4", "space_group": "Ama2", "property": "orbital make-up of the electronic states", "method": {"name": "r²SCAN, with Löwdin's projections of the states", "program": "our DFT code", "known_error": "In our tests on 61 crystals, our DFT code and VASP agreed within 0.05 eV on a centre and 1 point on a share nine times in ten, but another choice of orbitals often changes a share by 10 to 60% of itself, and typically moves a centre by 0.1 eV, or by 0.3 for an early metal's d and 0.7 for a metal's p."}, "notes": ["Our DFT code projects the states on free atoms' orbitals, made orthogonal by Löwdin's method, and our own script averages over energy, so counts and shares are approximate.", "A shell's centre is the mean energy of the middle 80% of its filled states, over all its element's atoms, and its marks are the means around their 10% and 90% points. Its count includes its share of the bonds, so a formally empty shell has one too.", "Energies are from the valence-band top, and states are counted down to −12 eV, or −17 for Sn 5s, Sn 5p, Ge 4s, Ge 4p and S 3p. A shell may have gaps between its marks, so its centre is a mean and needn't be a level. Weight in a distant band can pull a mark far out, and the centre too.", "The shares of the highest filled and the lowest empty state are means over any states that are degenerate with them. Those within 0.3 eV can differ, since a flatter band nearby can outweigh that state.", "The rest of the states lies in shells that aren't named, such as most elements' outer s, or in no orbital, as between the atoms. Most metals' empty p shells aren't projected on, so their neighbours' counts and shares take in part of that weight.", "These states are calculated without spin–orbit coupling, which would split Sn 5p.", "The remaining notes are on the crystal's structure and ground state.", "r²SCAN puts Cu's and Ag's filled d levels too high, so such a compound's gap is typically 0.6 to 1.1 eV too narrow, and can close."], "structure": {"cell": {"a": 10.062, "b": 10.316, "c": 7.076}, "sites": [["Ag", "8c", 0.0923, 0.1215, 0], ["Sn", "4a", 0, 0, 0.4885], ["Ge", "4b", 0.25, 0.3051, 0.4172], ["S", "4b", 0.25, 0.1204, 0.5774], ["S", "4b", 0.25, 0.4626, 0.6288], ["S", "8c", 0.0644, 0.312, 0.2408]], "relaxed_in": "r²SCAN", "starting_structure": "a calculated one from the Open Quantum Materials Database"}, "values": {"filled_shells": {"Ag 4d": {"electrons_per_atom": 9.8, "centre_eV": -3.32, "lower_mark_eV": -4.6, "upper_mark_eV": -1.7}, "Sn 5s": {"electrons_per_atom": 1.9, "centre_eV": -5.29, "lower_mark_eV": -8.8, "upper_mark_eV": -0.6}, "Sn 5p": {"electrons_per_atom": 1.6, "centre_eV": null, "lower_mark_eV": null, "upper_mark_eV": -0.9}, "Ge 4s": {"electrons_per_atom": 1.2, "centre_eV": -10.42, "lower_mark_eV": -14.5, "upper_mark_eV": -6.1}, "Ge 4p": {"electrons_per_atom": 2.2, "centre_eV": null, "lower_mark_eV": null, "upper_mark_eV": -2.4}, "S 3p": {"electrons_per_atom": 4.7, "centre_eV": -2.94, "lower_mark_eV": -6.0, "upper_mark_eV": -0.7}}, "shares_within_0.3_eV_of_the_valence_band_top_percent": {"S 3p": 65, "Ag 4d": 18, "Sn 5s": 8, "Sn 5p": 4, "Ge 4p": 1, "the rest": 4}, "shares_within_0.3_eV_of_the_conduction_band_bottom_percent": {"Sn 5p": 37, "S 3p": 23, "Ge 4s": 13, "Ge 4p": 4, "Ag 4d": 2, "the rest": 21}, "shares_of_the_highest_filled_state_percent": {"S 3p": 67, "Sn 5s": 15, "Ag 4d": 11, "Sn 5p": 5, "the rest": 3}, "shares_of_the_lowest_empty_state_percent": {"Sn 5p": 36, "S 3p": 26, "Ge 4s": 19, "Ge 4p": 2, "Ag 4d": 2, "the rest": 16}}, "ground_state": {"method": "r²SCAN", "program": "our DFT code", "energy_above_hull_meV_per_atom": 15, "magnetic_order": "none"}, "notes_on_the_results": {"notes": ["Part of Sn 5p lies far down, among the s bands, which pull its lower mark down to −12.1 eV, and can pull its centre too, which comes out at −3.93 eV, so neither is given as a value.", "Part of Ge 4p lies far down, among the s bands, which pull its lower mark down to −13.2 eV, and can pull its centre too, which comes out at −6.71 eV, so neither is given as a value."]}, "run_times": {"this_property": ["Our DFT code, r²SCAN single point with density of states (16 atoms, 75 k-points, 600-point k-mesh for the density of states): 60 s on 16 vCPUs (AMD EPYC)."]}}